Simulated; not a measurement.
{"formula": "Sc(OH)I2·5H2O", "space_group": "P-1", "property": "band gap", "method": {"name": "HSE06, without phonons or spin–orbit coupling, but for the values that name the coupling", "program": "dft", "known_error": "In our tests on crystals of molecules or rare-gas atoms, HSE06's gap was 2 to 4.6 eV narrower than our G₀W₀'s and 3.8 narrower than one measured band gap, though 0.3 above one edge of absorption."}, "notes": ["HSE06's band edges were sought on its k-mesh, at points where the ground state's bands lie at or near their edges, and where its own levels pointed to a narrower gap. So a place that symmetry doesn't fix is usually taken from those bands, and is only rough.", "The change that spin–orbit coupling makes to the gap is from HSE06 made self-consistent with it.", "Coordinates of k are in the reciprocal axes of the conventional cell."], "caution": "The crystal's structure or ground state is in some doubt; see the notes after the results.", "values": {"band_gap_eV": 4.8, "gap_type": "indirect, but nearly direct", "valence_top_at": "near k = (0.11, 0.36, −0.2)", "conduction_bottom_at": "Γ", "least_direct_gap_eV": 4.81, "least_direct_gap_at": "Γ", "band_gap_with_spin_orbit_eV": 4.65, "gap_type_with_spin_orbit": "direct, or nearly so", "least_direct_gap_with_spin_orbit_eV": 4.65}, "structure": {"cell": {"a": 7.752, "b": 8.583, "c": 8.92, "alpha": 73.9, "beta": 65.57, "gamma": 76.67}, "sites": [["Sc", "2i", 0.0402, 0.1573, 0.3312], ["O", "2i", 0.0709, 0.9044, 0.4104], ["O", "2i", 0.0444, 0.92, 0.839], ["O", "2i", 0.1055, 0.3518, 0.097], ["O", "2i", 0.1221, 0.3512, 0.3972], ["O", "2i", 0.2376, 0.6862, 0.6312], ["O", "2i", 0.3458, 0.0935, 0.2079], ["H", "2i", 0.1329, 0.8296, 0.3331], ["H", "2i", 0.1185, 0.8452, 0.9029], ["H", "2i", 0.089, 0.0259, 0.8079], ["H", "2i", 0.1584, 0.4518, 0.0786], ["H", "2i", 0.1631, 0.3178, 0.9887], ["H", "2i", 0.1649, 0.3228, 0.4915], ["H", "2i", 0.2485, 0.5682, 0.6728], ["H", "2i", 0.1865, 0.4439, 0.3191], ["H", "2i", 0.3524, 0.7064, 0.5303], ["H", "2i", 0.4379, 0.1673, 0.1274], ["H", "2i", 0.4193, 0.9886, 0.2346], ["I", "2i", 0.2927, 0.687, 0.0867], ["I", "2i", 0.326, 0.2486, 0.7003]], "relaxed_in": "r²SCAN+rVV10", "starting_structure": "a calculated one from the Materials Project"}, "ground_state": {"method": "r²SCAN+rVV10", "program": "dft", "energy_above_hull_meV_per_atom": 0, "band_gap_eV": 3.94, "band_gap_with_spin_orbit_eV": 3.8, "magnetic_order": "none"}, "notes_on_the_results": {"notes": ["The remaining notes are on the crystal's structure and ground state.", "The crystal's relaxation moved far from the starting structure."]}, "run_times": {"this_property": ["HSE06 single point with band energies, 2 runs (40 atoms): 22 s (8 k-points, bands at 2 k-points) and 35 s (12 k-points, bands at 8 k-points) on 16 vCPUs (AMD EPYC).", "HSE06+SOC single point with band energies (40 atoms, 8 k-points, bands at 2 k-points): 1.7 min on 32 vCPUs (AMD EPYC).", "Together these used 69 vCPU-minutes."]}}